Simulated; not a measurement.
{"formula": "BaZnGeSe4", "space_group": "Ama2", "property": "refractive index and optical absorption", "method": {"name": "r²SCAN+rVV10 by independent particles, moved to HSE06's gap, without excitons, local fields, phonons or spin–orbit coupling", "program": "dft", "known_error": "In our tests on 54 crystals with direct gaps over 1.2 eV, it missed the refractive index measured below the gap by 3% on average, while Abbe numbers were about a quarter too high, and absorption near the edge was often only half the measured."}, "notes": ["The onsets share the error of HSE06's gap. In our tests on 150 semiconductors to which it gave 1 to 4 eV, HSE06 missed the measured gap by 0.3 eV on average, and was up to about 1 eV too narrow in ionic ones.", "Coordinates of k are in the reciprocal axes of the conventional cell.", "The remaining notes are on the crystal's structure and ground state.", "The gap in r²SCAN+rVV10 is typically 20 to 30% too narrow, by our tests."], "values": {"refractive_index_at_long_wavelengths": 2.4, "electronic_permittivity": 5.75, "refractive_index_at_589_nm": 2.55, "refractive_index_at_589_nm_by_polarisation": {"along a": 2.48, "along b": 2.48, "along c": 2.69}, "birefringence_at_long_wavelengths": 0.172, "birefringence_at_589_nm": 0.214, "abbe_number": null, "onset_of_direct_absorption_at_1_per_μm_eV": 3.12, "onset_above_band_gap_eV": 0.69, "onset_of_direct_absorption_at_10_per_μm_eV": 3.44, "direct_absorption_at_589_nm_per_μm": 0, "efficiency_of_an_ideal_solar_cell_0.5_μm_thick_by_direct_absorption_percent": 3.0}, "structure": {"cell": {"a": 11.321, "b": 11.262, "c": 6.266}, "sites": [["Ba", "4a", 0, 0, 0], ["Zn", "4b", 0.25, 0.2455, 0.4927], ["Ge", "4b", 0.25, 0.2602, 0.9944], ["Se", "4b", 0.25, 0.0908, 0.7664], ["Se", "4b", 0.25, 0.4178, 0.7475], ["Se", "8c", 0.0867, 0.2548, 0.2306]], "relaxed_in": "r²SCAN+rVV10", "starting_structure": "a calculated one from the Open Quantum Materials Database"}, "ground_state": {"method": "r²SCAN+rVV10", "program": "dft", "energy_above_hull_meV_per_atom": 0, "magnetic_order": "none"}, "notes_on_the_results": {"notes": ["Every transition is moved up by 0.62 eV, which makes the least direct gap 2.54 eV, as in HSE06. The band gap in HSE06 is 2.43 eV, and without phonons nothing is absorbed between the two.", "The transition across r²SCAN+rVV10's least direct gap, at the zone-boundary point k = (0, 1, 0), is forbidden or nearly so: its Kane energy 2|p|²/m is under 0.01 eV. The first transition at that point whose mean Kane energy is 1 eV or more lies 2.33 eV higher.", "Direct absorption that is under 1 per μm, but can still matter in a thick piece, begins at the least direct gap of 2.54 eV.", "Some polarisation reaches 1 per μm at 3.05 eV, and at 3.20 eV all of them do, a spread of 0.15 eV. By axis, it is first reached at 3.05 eV along a, 3.15 eV along b and 3.20 eV along c.", "Up to 10 eV, the mean ε₂, smoothed, has peaks of 5.1 at 3.9 eV and 11 at 6.1 eV.", "The mean index rises by 0.1388 from 656 to 486 nm, for an Abbe number of 11.2, which doesn't count, since the crystal absorbs at or near those wavelengths.", "Sunlight (AM1.5G) offers 7.1 mA/cm² above the band gap of 2.43 eV, of which a film 500 nm thick on a mirror, with no reflection at its front, absorbs 1.5 by direct transitions. With only the radiative loss of a perfect absorber with that gap, a film's efficiency would be 3.0%.", "Spin–orbit coupling, which is left out, narrows the band gap by 0.15 eV, but hardly changes the least direct one."]}, "run_times": {"this_property": ["HSE06 single point with band energies (14 atoms, 24 k-points, bands at 4 k-points): 42 s on 16 vCPUs (AMD EPYC).", "r²SCAN+rVV10 single point with independent-particle optics, 2 runs (14 atoms, 48 k-points): 71 s (1 k-point for the optics, 36 empty bands) and 16 min (81 empty bands) on 4 vCPUs (AMD EPYC).", "Together these used 80 vCPU-minutes."]}}